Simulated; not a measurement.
{"formula": "ScCoPtAl", "space_group": "F-43m", "property": "magnetic moments under pressure", "method": {"name": "r²SCAN, from cells of slightly less and more volume with the shape and atoms relaxed, at 0 K", "program": "dft", "known_error": "In our tests of r²SCAN on three strongly magnetic metals, the net moment's fall with pressure was within 12% of the measured one in two of them, but three times too small in YFe₂, and in 29 crystals whose d ln m/d ln V was 1 or more, another meta-GGA found no magnetic order in half, and typically differed by a factor of two in the rest."}, "notes": ["The values leave out spin–orbit coupling.", "The remaining notes are on the crystal's structure and ground state.", "r²SCAN puts the magnetic metals Cr, Fe and Co too low in energy beside many of their compounds, so one that has been made can seem unstable, most of all where that element is among its competing phases.", "r²SCAN can give a metal moments that are too large, or that the real one lacks, and can choose the wrong order."], "values": {"log_moment_slope_with_log_volume": 0.96, "hydrostatic_bulk_modulus_GPa": 150}, "structure": {"cell": {"a": 6.199}, "sites": [["Sc", "4a", 0, 0, 0], ["Co", "4c", 0.25, 0.25, 0.25], ["Pt", "4d", 0.75, 0.75, 0.75], ["Al", "4b", 0.5, 0.5, 0.5]], "relaxed_in": "r²SCAN", "starting_structure": "a calculated one from the Open Quantum Materials Database"}, "ground_state": {"method": "r²SCAN", "program": "dft", "energy_above_hull_meV_per_atom": 27, "magnetic_order": "antiferromagnetic"}, "notes_on_the_results": {"notes": ["With 2% less and more volume (steps of 0.02 in ln V), and the shape and atoms relaxed, in the same magnetic order, the pressure changes by +3.13 and −2.87 GPa, which is a bulk modulus of 150 GPa.", "The integral of the spin density's size, which is 0.49 μB per atom, changes by −1.95% when squeezed and by +1.89% when stretched, so d ln m/d ln V is 0.96."]}, "run_times": {"this_property": ["r²SCAN relaxation in a fixed cell, 5 runs (8 atoms, 720 k-points, spin-polarised, 1 step): 13 to 26 s each on 16 vCPUs (Intel Xeon), summing to 96 s."]}}